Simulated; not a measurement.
{"series": "Responses to fields and strains: ZrO2 with n Ce on cation sites, in a cell of 32 formula units, as a (001) film at -2% strain", "what_changes": "the number n", "about": "These values are gathered from the members' own records, and the series may have further members that aren't given here. A pair of members is compared in the methods that have both. The methods disagree on it if two put it in opposite orders, each by more than any stated margin, and it's otherwise too close to tell if one is within that margin. Signs are counted likewise. A percentage is null where the mean size is within the margin. Agreement between methods doesn't show that they're right.", "quantities": [{"quantity": "the polar phase's static permittivity normal to the film", "methods_and_checks": ["DFT, for one domain at 0 K, from structures that the learned potential PET-MAD proposed. Each functional has its own relaxations. Against measurements, the static permittivity of stress-free cells in r²SCAN+rVV10 had errors of −31 to +145% (8 values) in HfO2 and its alloys and −11 to +27% (6 values) in ZrO2 and its alloys."], "members": [{"member": "n = 0 (Zr32O64)", "r²SCAN+rVV10": 25.7, "r²SCAN": 26.4, "PBEsol": 26.4, "LDA": 24.9}, {"member": "n = 2 (Zr30Ce2O64)", "r²SCAN+rVV10": 28.0, "r²SCAN": 28.6, "PBEsol": 28.9, "LDA": 27.6}, {"member": "n = 4 (Zr28Ce4O64)", "r²SCAN+rVV10": 30.9, "r²SCAN": 31.4, "PBEsol": 32.4, "LDA": 32.3}], "agreement": {"margin": 0.3, "all methods": {"on_each_member's_sign": {"agree": 3, "disagree": 0}, "on_each_pair's_order": {"agree": 3, "disagree": 0}}, "r²SCAN against r²SCAN+rVV10": {"on_each_member's_sign": {"agree": 3, "disagree": 0}, "on_each_pair's_order": {"agree": 3, "disagree": 0}, "mean_difference": 0.6, "mean_absolute_difference_as_percent_of_the_mean_size": 2.1, "mean_absolute_difference_in_changes_between_members_as_percent_of_their_mean_size": 3.8}, "PBEsol against r²SCAN+rVV10": {"on_each_member's_sign": {"agree": 3, "disagree": 0}, "on_each_pair's_order": {"agree": 3, "disagree": 0}, "mean_difference": 1.03, "mean_absolute_difference_as_percent_of_the_mean_size": 3.7, "mean_absolute_difference_in_changes_between_members_as_percent_of_their_mean_size": 15.4}, "LDA against r²SCAN+rVV10": {"on_each_member's_sign": {"agree": 3, "disagree": 0}, "on_each_pair's_order": {"agree": 3, "disagree": 0}, "mean_difference": 0.0667, "mean_absolute_difference_as_percent_of_the_mean_size": 3.1, "mean_absolute_difference_in_changes_between_members_as_percent_of_their_mean_size": 42.3}}}, {"quantity": "the polar phase's e33, in C/m²", "methods_and_checks": ["DFT, for one domain at 0 K, from structures that the learned potential PET-MAD proposed. Each functional has its own relaxations. Signs are for an axis along the polarisation, as counted from the fluorite structure. This quantity wasn't checked against measurements in HfO2 or ZrO2."], "members": [{"member": "n = 0 (Zr32O64)", "r²SCAN+rVV10": -0.98, "r²SCAN": -0.76, "PBEsol": -0.9, "LDA": -1.19}, {"member": "n = 2 (Zr30Ce2O64)", "r²SCAN+rVV10": -1.11, "r²SCAN": -0.86, "PBEsol": -1.01, "LDA": -1.32}, {"member": "n = 4 (Zr28Ce4O64)", "r²SCAN+rVV10": -1.08, "r²SCAN": -0.81, "PBEsol": -0.92, "LDA": -1.16}], "agreement": {"margin": 0.015, "all methods": {"on_each_member's_sign": {"agree": 3, "disagree": 0}, "on_each_pair's_order": {"agree": 2, "disagree": 1}}, "r²SCAN against r²SCAN+rVV10": {"on_each_member's_sign": {"agree": 3, "disagree": 0}, "on_each_pair's_order": {"agree": 3, "disagree": 0}, "mean_difference": 0.247, "mean_absolute_difference_as_percent_of_the_mean_size": 23.3, "mean_absolute_difference_in_changes_between_members_as_percent_of_their_mean_size": 38.5}, "PBEsol against r²SCAN+rVV10": {"on_each_member's_sign": {"agree": 3, "disagree": 0}, "on_each_pair's_order": {"agree": 3, "disagree": 0}, "mean_difference": 0.113, "mean_absolute_difference_as_percent_of_the_mean_size": 10.7, "mean_absolute_difference_in_changes_between_members_as_percent_of_their_mean_size": 61.5}, "LDA against r²SCAN+rVV10": {"on_each_member's_sign": {"agree": 3, "disagree": 0}, "on_each_pair's_order": {"agree": 2, "disagree": 1}, "mean_difference": -0.167, "mean_absolute_difference_as_percent_of_the_mean_size": 15.8, "mean_absolute_difference_in_changes_between_members_as_percent_of_their_mean_size": 100.0}}}, {"quantity": "the polar phase's d33 with its plane clamped, in pm/V", "methods_and_checks": ["DFT, for one domain at 0 K, from structures that the learned potential PET-MAD proposed. Each functional has its own relaxations. Signs are for an axis along the polarisation, as counted from the fluorite structure. This quantity wasn't checked against measurements in HfO2 or ZrO2."], "members": [{"member": "n = 0 (Zr32O64)", "r²SCAN+rVV10": -2.43, "r²SCAN": -1.87, "PBEsol": -2.28, "LDA": -2.91}, {"member": "n = 2 (Zr30Ce2O64)", "r²SCAN+rVV10": -2.81, "r²SCAN": -2.15, "PBEsol": -2.62, "LDA": -3.27}, {"member": "n = 4 (Zr28Ce4O64)", "r²SCAN+rVV10": -2.7, "r²SCAN": -2.0, "PBEsol": -2.33, "LDA": -2.78}], "agreement": {"margin": 0.05, "all methods": {"on_each_member's_sign": {"agree": 3, "disagree": 0}, "on_each_pair's_order": {"agree": 2, "disagree": 1}}, "r²SCAN against r²SCAN+rVV10": {"on_each_member's_sign": {"agree": 3, "disagree": 0}, "on_each_pair's_order": {"agree": 3, "disagree": 0}, "mean_difference": 0.64, "mean_absolute_difference_as_percent_of_the_mean_size": 24.2, "mean_absolute_difference_in_changes_between_members_as_percent_of_their_mean_size": 36.8}, "PBEsol against r²SCAN+rVV10": {"on_each_member's_sign": {"agree": 3, "disagree": 0}, "on_each_pair's_order": {"agree": 2, "disagree": 0, "too_close_to_tell": 1}, "mean_difference": 0.237, "mean_absolute_difference_as_percent_of_the_mean_size": 8.9, "mean_absolute_difference_in_changes_between_members_as_percent_of_their_mean_size": 57.9}, "LDA against r²SCAN+rVV10": {"on_each_member's_sign": {"agree": 3, "disagree": 0}, "on_each_pair's_order": {"agree": 2, "disagree": 1}, "mean_difference": -0.34, "mean_absolute_difference_as_percent_of_the_mean_size": 12.8, "mean_absolute_difference_in_changes_between_members_as_percent_of_their_mean_size": 105.3}}}, {"quantity": "the tetragonal phase's static permittivity normal to the film, with its fourfold axis in the film's plane", "methods_and_checks": ["DFT, for one domain at 0 K, from structures that the learned potential PET-MAD proposed. Each functional has its own relaxations. Against measurements, the static permittivity of stress-free cells in r²SCAN+rVV10 had errors of −31 to +145% (8 values) in HfO2 and its alloys and −11 to +27% (6 values) in ZrO2 and its alloys."], "members": [{"member": "n = 0 (Zr32O64)", "r²SCAN+rVV10": 52.7, "r²SCAN": 59.8, "PBEsol": 56.1, "LDA": 45.2}, {"member": "n = 2 (Zr30Ce2O64)", "r²SCAN+rVV10": 49.2, "r²SCAN": 56.3, "PBEsol": 51.5, "LDA": 41.3}], "agreement": {"margin": 0.5, "all methods": {"on_each_member's_sign": {"agree": 2, "disagree": 0}, "on_each_pair's_order": {"agree": 1, "disagree": 0}}, "r²SCAN against r²SCAN+rVV10": {"on_each_member's_sign": {"agree": 2, "disagree": 0}, "on_each_pair's_order": {"agree": 1, "disagree": 0}, "mean_difference": 7.1, "mean_absolute_difference_as_percent_of_the_mean_size": 13.9, "mean_absolute_difference_in_changes_between_members_as_percent_of_their_mean_size": 0.0}, "PBEsol against r²SCAN+rVV10": {"on_each_member's_sign": {"agree": 2, "disagree": 0}, "on_each_pair's_order": {"agree": 1, "disagree": 0}, "mean_difference": 2.85, "mean_absolute_difference_as_percent_of_the_mean_size": 5.6, "mean_absolute_difference_in_changes_between_members_as_percent_of_their_mean_size": 31.4}, "LDA against r²SCAN+rVV10": {"on_each_member's_sign": {"agree": 2, "disagree": 0}, "on_each_pair's_order": {"agree": 1, "disagree": 0}, "mean_difference": -7.7, "mean_absolute_difference_as_percent_of_the_mean_size": 15.1, "mean_absolute_difference_in_changes_between_members_as_percent_of_their_mean_size": 11.4}}}, {"quantity": "the monoclinic phase's static permittivity normal to the film, with its long axis (when stress-free) along the film's normal and its twofold axis in the film's plane", "methods_and_checks": ["DFT, for one domain at 0 K, from structures that the learned potential PET-MAD proposed. Each functional has its own relaxations. Against measurements, the static permittivity of stress-free cells in r²SCAN+rVV10 had errors of −31 to +145% (8 values) in HfO2 and its alloys and −11 to +27% (6 values) in ZrO2 and its alloys."], "members": [{"member": "n = 0 (Zr32O64)", "r²SCAN+rVV10": 16.0, "r²SCAN": 16.2, "PBEsol": 16.4, "LDA": 15.6}, {"member": "n = 2 (Zr30Ce2O64)", "r²SCAN+rVV10": 16.9, "r²SCAN": 17.1, "PBEsol": 17.4, "LDA": 16.6}, {"member": "n = 4 (Zr28Ce4O64)", "note": "In every method the monoclinic cell lies 40 to 45% of the way from the pure phase to the tetragonal phase, so its permittivity can be far from an undistorted one's.", "r²SCAN+rVV10": 19.4, "r²SCAN": 19.7, "PBEsol": 20.5, "LDA": 19.7}], "agreement": {"margin": 0.2, "all methods": {"on_each_member's_sign": {"agree": 3, "disagree": 0}, "on_each_pair's_order": {"agree": 3, "disagree": 0}}, "r²SCAN against r²SCAN+rVV10": {"on_each_member's_sign": {"agree": 3, "disagree": 0}, "on_each_pair's_order": {"agree": 3, "disagree": 0}, "mean_difference": 0.233, "mean_absolute_difference_as_percent_of_the_mean_size": 1.3, "mean_absolute_difference_in_changes_between_members_as_percent_of_their_mean_size": 2.9}, "PBEsol against r²SCAN+rVV10": {"on_each_member's_sign": {"agree": 3, "disagree": 0}, "on_each_pair's_order": {"agree": 3, "disagree": 0}, "mean_difference": 0.667, "mean_absolute_difference_as_percent_of_the_mean_size": 3.8, "mean_absolute_difference_in_changes_between_members_as_percent_of_their_mean_size": 20.6}, "LDA against r²SCAN+rVV10": {"on_each_member's_sign": {"agree": 3, "disagree": 0}, "on_each_pair's_order": {"agree": 3, "disagree": 0}, "mean_difference": -0.133, "mean_absolute_difference_as_percent_of_the_mean_size": 1.9, "mean_absolute_difference_in_changes_between_members_as_percent_of_their_mean_size": 20.6}}}]}